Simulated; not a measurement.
{"property": "binding of a point defect to a dislocation", "host": "GaN", "host_structure": "wurtzite", "dislocation": "threading mixed (a+c) dislocation", "burgers_vector": "1/3⟨11-23⟩, 6.08 Å long", "line": "[0001]", "glide_plane": "{1-100}", "form": "a bonding from a further search, split or spread over 8 Å", "defect": "H in place of N", "series": ["Substitutes for N, and its vacancy, at the threading mixed (a+c) dislocation in GaN, by defect", "H in place of N at the dislocations of GaN, by dislocation"], "definition": "The defect's energy in the perfect crystal less that at its best place found at the core, each over the same cell without it, so that a positive value means attraction. The defect is defined by the atoms added and removed, and may take any shape. The main value has the Fermi level at the middle of each method's own gap, and on each side the charge that HSE06 makes stable there, among those found. The cores' own bands keep their filling.", "cell": "A periodic cell of 672 atoms, 10.4 Å long along the line, has two straight dislocations of opposite sign. Each lies 17 Å from the nearest other, and the cell was strained to cancel its mean stress, except along the line. One dislocation takes the defect.", "method": "Plane-wave PAW DFT in our DFT code, at 0 K, with no vibrations or spin–orbit coupling. Every run has a cutoff of 330 eV (the middle of its fade, and below the program's default for many elements) and Gaussian smearing of 0.01 eV. r²SCAN relaxed the structures, at its own lattice. The values in HSE06 and a dielectric-dependent r²SCAN hybrid (18.4% exact exchange, which is 1/ε∞ in r²SCAN) are single points on those. Each supercell's energy follows our DFT code's search for lower electronic states, magnetic ones included. The reference is a perfect supercell of 672 atoms with the same length along the line. Forces are under 0.02 eV/Å, at the k-point (¼, ¼, ¼). Charged cells have Kumagai and Oba's correction, with r²SCAN's static permittivity (a mean of 9.9), and the two cells are aligned by the potential at the atoms farthest from the cores. A charge counts only where our own test finds its carriers bound to the defect, and not spread through the cell or along a core. A carrier that only a hybrid's own relaxation would trap is missed.", "search": "At the core the learned potential PET-MAD made 64 relaxations, from unlike sites and from random leaps. At each charge of the main search another learned potential relaxed 44 starts. DFT relaxed 37 structures: the lowest of those and some sites picked for their strain or bonding, and at other charges its own lowest and some with a bond opened. The perfect crystal was searched likewise, with 14 in DFT.", "known_errors": "This kind of calculation missed its small check against measurements. In Si, r²SCAN binds neutral O 44% and neutral B 90% more strongly than measured, and neutral Au 53% more weakly, though measurements average over sites. A weaker check of sites, mostly against images of nitride alloys, passed with 9 of 10: in eight cases in GaN, AlN and diamond (four from one experiment) r²SCAN puts the solute on the observed side of the core, as its size alone would, and in GaN it picks the dislocation that gathers more Al, but not the one that gathers more Mg. Binding energies in other hosts, and the charge levels, are unchecked. In 15 repeats, a cell with 1.8 times the atoms changed r²SCAN's binding by 0.025 eV (3%) on average, and by up to 0.08 eV (20%) for a charged dopant in GaAs. In 5, a longer line changed it by 0.016 eV (1%) on average. In 29 random cases, two searches from different seeds, one twice as wide and neither with exchanges of atoms, gave main values within 0.05 eV in 25. For a vacancy and an interstitial in SiC they differed by 0.6 and 0.7 eV (19 and 66%). In 6 cases the energy at some charge differed by over 0.1 eV, so the other charges and the levels are less sure. On 67 bindings in 14 semiconductors, r²SCAN in VASP differed by 0.024 eV (2%) on average, and at most by 0.18 eV (43%), for Cu in InP. That leaves out five in which VASP ended in another spin state, and those in which it gave no value. In 58 tests of r²SCAN, PBEsol and RPBE on small cells, these settings gave forces within 0.5% of those at 600 eV with the default cores.", "charge": {"at_the_core": 2, "in_the_perfect_crystal": 2}, "binding_energy_eV": {"r²SCAN": 3.03, "HSE06": 3.05, "dielectric-dependent r²SCAN hybrid": 3.11}, "by_charge": {"+2": {"r²SCAN at the core": "2 Ga at 1.67–1.84 Å, 0.0 μB", "r²SCAN in the perfect crystal": "4 Ga at 2.09–2.43 Å, 0.0 μB", "binding_eV": {"r²SCAN": 3.03, "HSE06": 3.05}}, "+1": {"r²SCAN at the core": "2 Ga at 1.69–1.82 Å, 1.0 μB", "r²SCAN in the perfect crystal": "2 Ga at 1.76–1.79 Å, 1.0 μB", "binding_eV": {"r²SCAN": 3.47}}, "0": {"r²SCAN at the core": "2 Ga at 1.73–1.78 Å, 0.0 μB", "r²SCAN in the perfect crystal": "2 Ga at 1.67 Å, 0.0 μB", "binding_eV": {"r²SCAN": 3.77, "HSE06": 3.94}}, "−1": {"r²SCAN at the core": "2 Ga at 1.75 Å, 1.0 μB", "r²SCAN in the perfect crystal": "not calculated"}, "−2": {"r²SCAN at the core": "2 Ga at 1.72–1.75 Å, 0.0 μB", "r²SCAN in the perfect crystal": "leaves electrons in a band"}}, "charge_levels": {"about": "Transitions between the charges that count, in eV above the perfect crystal's valence edge, so with no shallow, hydrogen-like ones. HSE06 has only the charges that r²SCAN makes stable, or nearly so, in or near its gap, at the core or in the crystal. The core's are given only within the window in which the clean core stays neutral, as judged by the clean array's bands and by opening or forming a bond to trap two carriers, with like trials of one.", "r²SCAN": {"crystal's_gap": 2.37, "in_the_perfect_crystal": {"+2/0": 1.68}, "at_the_core": {"+2/0": 1.31, "0/−2": 1.95}}, "HSE06": {"crystal's_gap": 3.21, "in_the_perfect_crystal": {"+2/0": 2.28}, "at_the_core": {"+2/0": 1.83, "0/−2": 2.55}}}, "by_place": {"about": "r²SCAN's binding at each unlike place that it relaxed, with the charge 0 there and in the perfect crystal. It leaves out 1 where the defect didn't hold that charge or the other dislocation changed, which may be lower.", "columns": ["x from the core's middle (Å)", "y", "the clean site's volume (% over the crystal's)", "nearest atoms", "binding (eV)"], "rows": [[-2.0, -2.9, 12.2, "2 Ga at 1.73–1.78 Å", 3.77], [1.2, -3.9, 15.9, "1 Ga at 1.65 Å", 3.72], [-0.5, -3.2, 12.2, "1 Ga at 1.57 Å", 3.64], [-0.4, -3.5, 15.9, "2 Ga at 1.73–1.75 Å", 3.34], [-2.1, -2.9, 12.2, "3 Ga at 1.80–2.02 Å", 3.18], [-0.3, -3.5, 15.9, "2 Ga at 1.65–1.70 Å", 3.04], [-1.9, 5.5, -7.5, "2 Ga at 1.69–1.73 Å", 2.79], [0.4, 4.7, 3.2, "2 Ga at 1.67–1.83 Å", 2.55], [-8.6, 10.3, 0.0, "2 Ga at 1.66–1.70 Å", 0.08, "between the dislocations"]]}, "structures_in_r²SCAN": {"about": "Of the main states. Atoms are given in Å from the guest, with z along the line, and at the core y normal to {1-100}. The crystal's nearest neighbours are 1.95 Å apart. A Löwdin charge depends on its basis, and suits only a comparison of the two places.", "clean_core": {"period_ang": 5.18, "in_5.18_ang_of_line": {"rings_of_3_4_5_or_7_atoms": {"4": 2}, "atoms_without_their_four_usual_neighbours": {"Ga bonded to 3 N": 2, "N bonded to 3 Ga": 2}}, "shortest_and_longest_bonds_ang": {"Ga–N": [1.84, 2.31]}, "least_and_greatest_bond_angle_deg": [81, 143]}, "at_the_core": {"ang_from_the_core's_middle": 4.7, "side": "the extra half-plane's (compressed)", "clean_site's_Voronoi_volume_percent_over_the_crystal's": 3.2, "clean_site's_neighbours": {"Ga": 3}, "electron's_potential_energy_at_the_clean_site_over_the_far_atoms'_eV": 0.52, "nearest_atoms": "2 Ga at 1.67–1.84 Å", "ang_off_its_site": 0.43, "host_atoms_that_moved_over_0.3_bonds": 1, "Lowdin_charge_e": -0.11, "moment_added_to_the_cell_muB": 0.0, "charge_correction_eV": 0.19, "atoms": ["H 0.00 0.00 0.00", "Ga 1.48 0.66 0.37", "Ga 0.16 -0.37 -1.80", "Ga -1.74 0.81 1.28", "N -1.48 0.51 -2.06", "N 0.71 -2.19 -1.33", "N 1.28 0.60 2.28", "N 1.44 2.45 -0.16", "N -1.65 2.41 0.37", "N 2.89 -0.24 -0.67", "Ga -0.98 -2.86 -0.54", "Ga -2.97 -0.33 -1.05", "N -3.07 -0.40 0.89", "N -0.92 -2.75 1.41", "N 1.38 0.67 -2.85", "Ga -1.55 2.39 -1.58", "Ga 2.54 -2.08 -0.40", "Ga -0.03 3.35 0.78", "Ga -0.02 -0.10 3.48"]}, "in_the_perfect_crystal": {"nearest_atoms": "4 Ga at 2.09–2.43 Å", "ang_off_its_site": 0.17, "host_atoms_that_moved_over_0.3_bonds": 0, "Lowdin_charge_e": -0.15, "moment_added_to_the_cell_muB": 0.0, "charge_correction_eV": 0.23, "atoms": ["H 0.00 0.00 0.00", "Ga 0.00 -2.01 0.55", "Ga 1.74 1.01 0.55", "Ga -1.75 1.01 0.55", "Ga 0.00 0.00 -2.43", "N 0.00 -1.83 2.45", "N 1.59 0.92 2.45", "N -1.59 0.92 2.45", "Ga 0.00 0.00 3.08", "N 1.59 -2.74 -0.16", "N 3.17 -0.01 -0.16", "N -1.59 -2.74 -0.16", "N 1.58 2.75 -0.16", "N -3.17 -0.01 -0.16", "N -1.58 2.75 -0.16", "N 0.00 -1.85 -2.75", "N 1.60 0.93 -2.75", "N -1.60 0.93 -2.75"]}}, "run_times": ["r²SCAN relaxation of the host alone in the dipole's cell, with a search for lower electronic states, in our DFT code (672 atoms): 1,044 s on 32 vCPUs (AMD EPYC).", "a search of a defect's sites and shapes, with the learned potential PET-MAD, 2 runs (672 atoms): 378 to 876 s each on 16 vCPUs (AMD EPYC).", "r²SCAN relaxation of the defect in the dipole's cell, with a search for lower electronic states, in our DFT code, 24 runs (672 atoms): 730 to 6,681 s each on 32 vCPUs (AMD EPYC, Intel Xeon).", "relaxations with a learned potential, and not DFT, 9 runs (672 atoms): 7 to 29 s each on one shared H100.", "r²SCAN relaxation of the defect in the dipole's cell, with a search for lower electronic states, in our DFT code, 13 runs (672 atoms): 45 to 147 s each on one H100.", "r²SCAN relaxation of the host after the guest has left, in the dipole's cell, with a search for lower electronic states, in our DFT code, 9 runs (672 atoms): 44 to 57 s each on one H100.", "HSE06 single point of the defect in the dipole's cell, with a search for lower electronic states, in our DFT code, 3 runs (672 atoms): 86 s each on one H100.", "HSE06 single point of the host alone in the dipole's cell, with a search for lower electronic states, in our DFT code (672 atoms): 86 s on one H100.", "r²SCAN relaxation of carriers that the clean core traps, in the dipole's cell, with a search for lower electronic states, in our DFT code, 10 runs (672 atoms): 954 to 6,471 s each on 32 vCPUs (AMD EPYC, Intel Xeon).", "r²SCAN relaxation of the host after the guest has left, in the dipole's cell, with a search for lower electronic states, in our DFT code (672 atoms): 1,127 s on 32 vCPUs (AMD EPYC).", "HSE06 single point of carriers that the clean core traps, in the dipole's cell, with a search for lower electronic states, in our DFT code, which lacked memory, which ended unfinished: 1,293 s on 60 vCPUs (Intel Xeon).", "HSE06 single point of carriers that the clean core traps, in the dipole's cell, with a search for lower electronic states, in our DFT code (672 atoms): 4,823 s on 32 vCPUs (Intel Xeon).", "dielectric-dependent r²SCAN hybrid single point of the defect in the dipole's cell, with a search for lower electronic states, in our DFT code (672 atoms): 108 s on one H100.", "dielectric-dependent r²SCAN hybrid single point of the host alone in the dipole's cell, with a search for lower electronic states, in our DFT code (672 atoms): 103 s on one H200.", "r²SCAN relaxation of the host alone in the perfect supercell, with a search for lower electronic states, in our DFT code (672 atoms): 531 s on 32 vCPUs (AMD EPYC).", "r²SCAN relaxation of the defect in the perfect supercell, with a search for lower electronic states, in our DFT code, 14 runs (672 atoms): 660 to 3,675 s each on 32 vCPUs (AMD EPYC).", "HSE06 single point of the defect in the perfect supercell, with a search for lower electronic states, in our DFT code, 2 runs (672 atoms): 82 to 84 s each on one H100.", "HSE06 single point of the host alone in the perfect supercell, with a search for lower electronic states, in our DFT code (672 atoms): 81 s on one H100.", "dielectric-dependent r²SCAN hybrid single point of the defect in the perfect supercell, with a search for lower electronic states, in our DFT code (672 atoms): 108 s on one H100.", "dielectric-dependent r²SCAN hybrid single point of the host alone in the perfect supercell, with a search for lower electronic states, in our DFT code (672 atoms): 99 s on one H200."]}